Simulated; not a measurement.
{"formula": "GdNiIn2", "space_group": "Cmcm", "property": "surface energy and work function", "of": {"face": "(1 0 0)", "termination": "GdNiIn2, with GdNiIn2 at 2.18 Å beneath it as cut"}, "method": {"name": "r²SCAN on a slab", "program": "dft", "known_error": "In our r²SCAN tests on four faces of Fe and Ni, work functions were 0.25 to 1.0 eV too low, and Fe's mean surface energy matched measurement; other magnets' are untested."}, "notes": ["The slab was started in the crystal's magnetic order, and no other was tried at the face.", "The surface stress is rough: in our test on one face of a metal, it went from 0.8 to 1.9 N/m with the mesh and the thickness.", "The moments are sizes, for each element's outermost atoms, however deep those lie. Each is within a sphere whose radius is about 0.4 of its atom's shortest bond, so a change in that bond at the face changes the value by that alone.", "The cut breaks 20.8 Gd–In (3.21 to 3.43 Å), 10.4 Ni–In (2.72 Å), 5.2 Gd–Ni (3.17 Å) and 5.2 In–In (3.17 Å) bonds per nm², for the two new faces together.", "The slab is bare and stoichiometric. A learned potential (PET-OMat, with Tb for Gd) chose its cut and starting positions, from which r²SCAN relaxed it. A reconstruction may have been missed, and no other thickness was tried.", "The remaining notes are on the crystal's structure and ground state.", "r²SCAN can choose the wrong magnetic order in a metal."], "values": {"surface_energy_J_per_m2": 1.28, "work_function_eV": 4.05, "tensile_surface_stress_averaged_over_directions_N_per_m": 1.7, "outer_atoms_move_out_from_slab_middle_A": {"Gd": -0.11, "Ni": -0.17, "In": 0.13}, "moment_within_spheres_of_topmost_atoms_μB": {"Gd": 7.18}, "their_moment_within_spheres_in_the_crystal_μB": {"Gd": 7.14}}, "structure": {"cell": {"a": 4.352, "b": 10.448, "c": 7.348}, "sites": [["Gd", "4c", 0, 0.0662, 0.25], ["Ni", "4c", 0, 0.7873, 0.25], ["In", "8f", 0, 0.3543, 0.0504]], "relaxed_in": "r²SCAN", "starting_structure": "a calculated one from the Open Quantum Materials Database", "slab": {"atoms": 40, "thickness_A": 10.9, "surface_cell": {"a": 7.35, "b": 10.45, "gamma": 90.0}}}, "ground_state": {"method": "r²SCAN", "program": "dft", "energy_above_hull_meV_per_atom": 0, "magnetic_order": "ferromagnetic"}, "run_times": {"this_property": ["The learned potential PET-OMat, first guess at the structure, which DFT may not use (8 atoms): 8 s on 4 vCPUs (AMD EPYC).", "The learned potential PET-OMat, screening and relaxations of candidate slabs, 3 runs (at most 96 atoms): from 30 s (1 face) to 2.6 min (14 faces) on 16 vCPUs (AMD EPYC), summing to 3.6 min.", "r²SCAN relaxation in a fixed cell, 3 runs (spin-polarised, cell with vacuum): from 35 s (16 atoms, 45 k-points, 4 steps) to 66 s (40 atoms, 20 k-points, 5 steps) on 16 vCPUs (AMD EPYC), summing to 2.5 min.", "r²SCAN single point, 6 runs (spin-polarised): from 34 s (8 atoms, 1,521 k-points) to 2.5 min (40 atoms, 48 k-points, cell with vacuum) on 16 vCPUs (AMD EPYC), summing to 6.6 min.", "Together these used 3.4 vCPU-hours.", "These runs were for 3 cuts of its faces together."]}}